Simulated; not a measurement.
{"formula": "RbCl2F8", "space_group": "C2/m", "property": "orbital make-up of the electronic states", "method": {"name": "r²SCAN, with Löwdin's projections of the states", "program": "our DFT code", "known_error": "In our tests on 61 crystals, our DFT code and VASP agreed within 0.05 eV on a centre and 1 point on a share nine times in ten, but another choice of orbitals often changes a share by 10 to 60% of itself, and typically moves a centre by 0.1 eV, or by 0.3 for an early metal's d and 0.7 for a metal's p."}, "notes": ["Our DFT code projects the states on free atoms' orbitals, made orthogonal by Löwdin's method, and our own script averages over energy, so counts and shares are approximate.", "A shell's centre is the mean energy of the middle 80% of its filled states, over all its element's atoms, and its marks are the means around their 10% and 90% points. Its count includes its share of the bonds, so a formally empty shell has one too.", "What a shell has below the lowest energy that is counted, as in the 2s bands of N, O and F, is left out, so its count can be short.", "Energies are from the valence-band top, and states are counted down to −12 eV, or −17 for Rb 4p. A shell may have gaps between its marks, so its centre is a mean and needn't be a level. Weight in a distant band can pull a mark far out, and the centre too.", "The shares of the highest filled and the lowest empty state are means over any states that are degenerate with them. Those within 0.3 eV can differ, since a flatter band nearby can outweigh that state.", "The rest of the states lies in shells that aren't named, such as most elements' outer s, or in no orbital, as between the atoms. Most metals' empty p shells aren't projected on, so their neighbours' counts and shares take in part of that weight.", "These states are calculated without spin–orbit coupling, which would split Rb 4p.", "The remaining notes are on the crystal's structure and ground state.", "r²SCAN can choose the wrong magnetic order, or give one to a crystal that really has none."], "caution": "The crystal's structure or ground state is in some doubt; see the notes after the results.", "values": {"filled_shells": {"Rb 4p": {"electrons_per_atom": 6.0, "centre_eV": -7.79, "lower_mark_eV": -7.9, "upper_mark_eV": -7.5}, "Cl 3p": {"electrons_per_atom": 3.2, "centre_eV": -5.44, "lower_mark_eV": -7.4, "upper_mark_eV": -0.3}, "F 2p": {"electrons_per_atom": 5.4, "centre_eV": -2.86, "lower_mark_eV": -6.2, "upper_mark_eV": -1.2}}, "shares_within_0.3_eV_of_the_valence_band_top_percent": {"F 2p": 56, "Cl 3p": 41, "the rest": 3}, "shares_within_0.3_eV_of_the_conduction_band_bottom_percent": {"F 2p": 53, "Cl 3p": 45, "the rest": 2}, "shares_of_the_highest_filled_state_percent": {"F 2p": 54, "Cl 3p": 44, "the rest": 2}, "shares_of_the_lowest_empty_state_percent": {"F 2p": 51, "Cl 3p": 47, "the rest": 2}}, "structure": {"cell": {"a": 12.028, "b": 6.176, "c": 4.728, "beta": 97.38}, "sites": [["Rb", "2a", 0, 0, 0], ["Cl", "4i", 0.3511, 0, 0.428], ["F", "4i", 0.262, 0, 0.1085], ["F", "4i", 0.4443, 0, 0.7561], ["F", "8j", 0.1397, 0.2124, 0.5783]], "relaxed_in": "r²SCAN", "starting_structure": "a calculated one from the Alexandria database"}, "ground_state": {"method": "r²SCAN", "program": "our DFT code", "energy_above_hull_meV_per_atom": 46, "magnetic_order": "antiferromagnetic"}, "notes_on_the_results": {"notes": ["The highest energy at which Rb 4p holds most of the states is −7.69 eV, and the next band begins 0.10 eV above that.", "The remaining notes are on the crystal's structure and ground state.", "Each spin is spread over several atoms or lies between them. The spin density's absolute value adds up to 1.01 μB per formula unit, and the moments within atomic spheres, without their signs, to 0.71. The state that counts as parallel spins has a net moment of 1.00 μB per formula unit.", "In r²SCAN, a gap as narrow as this crystal's is often half the real one, or less."]}, "run_times": {"this_property": ["Our DFT code, r²SCAN single point with density of states (22 atoms, 90 k-points, 540-point k-mesh for the density of states, spin-polarised): 79 s on 16 vCPUs (Intel Xeon)."]}}